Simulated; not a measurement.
{"formula": "AgSeBr4", "space_group": "C2/c", "property": "electric field gradients and quadrupole couplings", "method": {"name": "r²SCAN+rVV10", "program": "dft", "known_error": "In our tests on 74 crystals, none a known magnet or with a U, 83 quadrupole couplings lay typically 10% from the measured ones, but small ones can be far off, and in four salts with nearly degenerate d orbitals Fe's Mössbauer splittings were mostly 1.6 to 3 times too large."}, "notes": ["The gradients are for atoms at rest. Vzz is the tensor's principal value of largest size. A coupling is the size of eQVzz/h, for the isotope's tabulated quadrupole moment Q (Stone, IAEA, INDC(NDS)-0833, 2021). A site's number counts its element's sites in the structure's order.", "The gradients are those of the magnetic state, whose order, uneven filling of the orbitals or slight distortion can give a site a gradient or an asymmetry that the structure's symmetry forbids. Where it makes a site's atoms differ, the largest is given. An NQR line leaves out the hyperfine field of that order, which would split it.", "The remaining notes are on the crystal's structure and ground state.", "Without a U, r²SCAN+rVV10 can turn an insulating oxide or halide with moments into a metal.", "r²SCAN+rVV10 can give a metal moments that are too large, or that the real one lacks, and can choose the wrong order."], "caution": "Some of these results are doubtful; see the notes after them.", "structure": {"cell": {"a": 7.818, "b": 14.643, "c": 7.032, "beta": 121.44}, "sites": [["Ag", "4e", 0, 0.183, 0.25], ["Se", "4e", 0, 0.6733, 0.25], ["Br", "8f", 0.2121, 0.1892, 0.7137], ["Br", "8f", 0.2238, 0.4434, 0.7445]], "relaxed_in": "r²SCAN+rVV10", "starting_structure": "a calculated one from the Alexandria database"}, "values": {"sites": {"Ag": {"Vzz_1e21_V_per_m2": 3.51, "asymmetry": 0.4}, "Se": {"Vzz_1e21_V_per_m2": -57.5, "asymmetry": 0.01}, "Br1": {"Vzz_1e21_V_per_m2": -18.3, "asymmetry": 0.54, "Vzz_axis": "towards a neighbouring Ag", "isotope": "79Br", "quadrupole_coupling_size_MHz": 137, "highest_NQR_line_MHz": 71.5}, "Br2": {"Vzz_1e21_V_per_m2": 51.4, "asymmetry": 0.21, "Vzz_axis": "towards a neighbouring Se", "isotope": "79Br", "quadrupole_coupling_size_MHz": 384, "highest_NQR_line_MHz": 193}}}, "ground_state": {"method": "r²SCAN+rVV10", "program": "dft", "energy_above_hull_meV_per_atom": 54, "magnetic_order": "antiferromagnetic", "kind_of_order_is_decided_in_this_method": false}, "notes_on_the_results": {"notes": ["By Löwdin's projections, Br1's p orbital along the axis of Vzz holds 1.89 electrons, and the two across it 1.71 each on average; Br2's p orbital along the axis of Vzz holds 1.41 electrons, and the two across it 1.90 each on average. These counts move charge from anions to cations, so they compare only between sites with like neighbours, and to about 0.03 electron. In our tests such counts followed large changes of a gradient, but not always those of about 10%.", "At Ag and Se, a coarser mesh of k-points may change the gradient by up to a quarter, or by 0.04 × 10²¹ V/m² where it is small.", "The remaining notes are on the crystal's structure and ground state.", "The magnetic order is undecided, since the lowest states are too close to rank with confidence."]}, "run_times": {"this_property": ["r²SCAN+rVV10 single point with electric field gradients, 2 runs (24 atoms, spin-polarised): 3.4 min (140 k-points) and 6.2 min (315 k-points) on 16 vCPUs (Intel Xeon).", "r²SCAN+rVV10 single point (24 atoms, 168 k-points, spin-polarised): 3.1 min on 16 vCPUs (Intel Xeon).", "Together these used 3.4 vCPU-hours."]}}